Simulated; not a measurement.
{"what": "Modifying a surface, as before an etch: Se replaced by S, on a monolayer of WSe₂", "coverage": "8 exchanges in the cell, which is 5.3 per nm², or 1/2 for each (1×1) cell of the unreconstructed face", "series": "The coverage changes, through 1, 4, 8, 12 and 16 in the cell.", "method": "Plane-wave PAW DFT in our DFT code, with a smooth cutoff centred on 570 eV, a Γ-centred 3×3 mesh, a dipole correction, and Gaussian smearing of 0.02 eV, extrapolated to zero. Slabs and gases were relaxed in r²SCAN+rVV10. RPBE, rev-vdW-DF2 and HSE06 are single points on the r²SCAN+rVV10 structures and lattice, and of those only rev-vdW-DF2 has dispersion. The cell keeps the untreated lattice, so a modified layer can be strained. Energies have no zero-point, thermal or spin–orbit terms, and none is a barrier. Each slab's energy had a search for lower electronic states, spin-polarised ones included (a lighter one in HSE06). Each gas is the lowest of a few shapes, in each functional's own lowest spin, which needn't be the measured ground state.", "starting_surface": "W₁₆Se₃₂, over 150.9 Å². The sheet has the bulk crystal's lattice, and its lowest plane of atoms is held.", "search": "Basin hopping with short anneals, on the learned potential PET-MAD-S (1.6), which has no spin, tried 13,071 structures, with the added atoms on the surface, in its bonds and beneath it. The lowest structures on like materials were also tried here, first on a learned potential. The surface's own atoms could move, but none was added or lost beyond the exchange, which fixes only the net composition. A structure didn't count if a molecule had come off, if two like added atoms had bonded, if one lay among the held atoms, or if it stood over 6 Å above the starting top. DFT calculated 5 of them and relaxed 5, with PET-MAD-S choosing the optimiser's steps. The lowest in this cell needn't be the real surface's form, nor one that it can reach.", "known_errors": "This surface's values haven't been checked against measurements. On elemental metals, r²SCAN+rVV10 overbound 14 measured adatoms by a mean 12% of their bonds (0.41 eV), and RPBE erred by 5%. Against nine measured enthalpies of reactions among main-group gases, the bare electronic energies were off by a mean 2% (0.16 eV) in r²SCAN+rVV10, 8% in RPBE, 5% in rev-vdW-DF2 and 2% in HSE06. Against four of tungsten's fluorides, which also lack spin–orbit coupling, r²SCAN+rVV10 overbound by a mean 7% (0.9 eV). Removal energies haven't been checked against measurements, and aren't etch rates. They can jump by several eV between coverages, with how well the hole heals. Of about 1,600 whose remaining atoms another calculation also reached, a fifth were over 10% lower with the rest in its lowest known form. RPBE's removal energies can be far below the others'. In one test each on Si, TiN and HfO₂, relaxing the slabs in RPBE at its own volume raised them by 1, 5 and 19% (up to 0.65 eV), which closed under a fifth of that difference. A second search, twice as hard and from another seed, ended over 0.05 eV a cell above or below the first in 3 of 78 plain overlayers, and in 33 of 76 rebuilt layers. Those 33 differed by a median 3% of the mean reaction energy (0.04 eV), and four by over 10%. On the same structures and one k-point, VASP differed from our DFT code by a mean 0.7% in both 173 reaction energies (0.01 eV) and 100 removal energies (0.03 eV).", "lowest_structure_in_r²SCAN+rVV10": "The added atoms lie on the surface, and break none of its back bonds.", "reaction_energies_eV (negative is downhill)": [{"reaction": "Se(surface) + H₂S(g) → S(surface) + H₂Se(g)", "mean_from_the_starting_surface": {"r²SCAN+rVV10": 0.07, "RPBE": 0.01, "rev-vdW-DF2": 0.04, "HSE06": 0.09}, "methods_on_its_sign": "too near zero to tell", "mean_from_4_to_8_in_the_cell": {"r²SCAN+rVV10": 0.09, "RPBE": 0.02, "rev-vdW-DF2": 0.05, "HSE06": 0.11}}, {"reaction": "Se(surface) + 1/2 S₂(g) → S(surface) + 1/2 Se₂(g)", "mean_from_the_starting_surface": {"r²SCAN+rVV10": -0.32, "RPBE": -0.42, "rev-vdW-DF2": -0.37, "HSE06": -0.32}, "methods_on_its_sign": "they agree"}], "taking_off_an_atom": {"about": "The energy to take one atom of the surface into the gas, alone or with ligands from within 5 Å. PET-MAD-S ranked up to 12 unlike atoms that have enough within that reach, mostly with only their own and the nearest others, and DFT relaxed what the easiest of those left behind. That had no further search, so each value is an upper bound on its reaction's energy in this cell. A lone atom was taken from a modified site. Bonds and moves are net changes, since a like atom can drop into the hole. Only these products were tried.", "from_the_starting_surface": [{"leaves_as": "Se(g)", "its_unpaired_electrons_in_r²SCAN+rVV10": 2, "energy_eV": {"r²SCAN+rVV10": 5.79, "RPBE": 4.7, "rev-vdW-DF2": 5.65, "HSE06": 5.54}, "methods_on_the_sign": "they agree", "bonds_cut": {"Se–W": 3}, "atoms_tried": 1, "largest_move_of_the_rest_Å": 0.08}]}, "the_modified_layer": {"about": "All in r²SCAN+rVV10, as means over each group. For the surface's own atoms, two numbers are the values before and after the modification. Bonds are judged by distance. A back bond joins two of the starting surface's atoms, other than H and terminal groups, and counts as broken once it's 25% longer or another atom has gone into it. ICOHP (more negative for a stronger covalent bond, and not a bond energy) and the bond order ICOBI come from our DFT code's own, still provisional projection, and compare only between bonds of the same elements. Bader's charges are left out where their basins are in doubt. Löwdin's depend on the projection, and show only trends.", "added_atoms": [{"atoms": "8 S, bonded to 3 W", "height_over_those_Å": 1.5, "Bader_charge_e": -0.78, "Löwdin_charge_e": -0.17, "S–W": {"length_Å": 2.418, "ICOHP_eV": -3.72, "ICOBI": 0.66}}], "lowest_and_highest_added_atom_over_the_starting_top_Å": [-0.16, -0.16], "mean_distance_to_the_nearest_like_added_atom_Å": {"S": 3.29}, "the_surface's_atoms": [{"atoms": "8 W, bonded to 1 S of the added atoms", "rise_Å": 0.01, "Bader_charge_e": [1.18, 1.24], "change_of_Löwdin_charge_e": 0.03, "back_bonds_an_atom": {"before": 6.0, "kept": 5.0, "lost_in_the_exchange": 1.0}, "kept_back_bonds": {"to": "Se", "length_Å": [2.53, 2.537], "ICOHP_eV": [-3.38, -3.35], "ICOBI": [0.654, 0.656]}}, {"atoms": "8 W, bonded to 2 S of the added atoms", "rise_Å": 0.0, "Bader_charge_e": [1.18, 1.29], "change_of_Löwdin_charge_e": 0.05, "back_bonds_an_atom": {"before": 6.0, "kept": 4.0, "lost_in_the_exchange": 2.0}, "kept_back_bonds": {"to": "Se", "length_Å": [2.53, 2.534], "ICOHP_eV": [-3.38, -3.36], "ICOBI": [0.654, 0.655]}}], "broken_back_bonds_in_the_cell": 0}, "levels_eV": {"about": "The edges are the highest filled and lowest empty levels on the mesh, from the vacuum over the top face.", "edges": {"r²SCAN+rVV10": {"before": {"whole_slab": [-5.35, -3.65]}, "after": {"whole_slab": [-5.68, -4.05]}}, "HSE06": {"before": {"whole_slab": [-5.48, -3.44]}, "after": {"whole_slab": [-5.82, -3.86]}}}, "rise_of_the_vacuum_level_over_the_held_atoms'_potential": {"r²SCAN+rVV10": 0.32, "RPBE": 0.33, "rev-vdW-DF2": 0.32, "HSE06": 0.33}}, "other_structures": {"others_that_r²SCAN+rVV10_relaxed_to_within_0.01_to_0.2_eV_a_cell": 4}, "structure": {"about": "Relaxed in r²SCAN+rVV10, in Cartesian Å, and without its 0 deepest atoms.", "cell": [[13.2, 0.0, 0.0], [-6.6, 11.431, 0.0], [0.0, 0.0, 23.0]], "added": ["S 8.24 0.95 5.18", "S 8.24 6.67 5.18", "S 6.61 3.81 5.18", "S 1.64 6.67 5.18", "S 0.01 9.53 5.18", "S 6.61 9.53 5.18", "S 0.01 3.81 5.18", "S 1.64 0.95 5.17"], "others": ["Se 9.89 3.81 5.34", "Se 4.96 6.67 5.34", "Se 3.29 9.53 5.34", "Se -1.64 6.67 5.34", "Se 11.56 0.95 5.34", "Se -3.31 9.53 5.34", "Se 4.96 0.95 5.34", "Se 3.29 3.81 5.34", "W 3.29 7.61 3.68", "W 9.89 1.90 3.68", "W -3.31 7.61 3.68", "W 4.96 4.75 3.68", "W -1.64 4.75 3.67", "W -1.64 10.47 3.67", "W 4.96 10.47 3.67", "W 3.29 1.90 3.67", "W 8.24 4.77 3.67", "W 1.64 10.49 3.67", "W 6.61 7.63 3.67", "W 6.61 1.91 3.67", "W 0.01 7.63 3.67", "W 1.64 4.77 3.67", "W -4.96 10.49 3.67", "W 0.01 1.91 3.67", "Se 8.25 0.95 2.00", "Se 8.25 6.67 2.00", "Se 6.60 3.81 2.00", "Se 4.95 6.67 2.00", "Se 9.90 3.81 2.00", "Se 3.30 9.53 2.00", "Se -1.65 6.67 2.00", "Se 0.00 9.53 2.00", "Se 3.30 3.81 2.00", "Se 1.65 6.67 2.00", "Se -3.30 9.53 2.00", "Se 11.55 0.95 2.00", "Se 6.60 9.53 2.00", "Se 4.95 0.95 2.00", "Se 0.00 3.81 2.00", "Se 1.65 0.95 2.00"]}, "run_times": ["r²SCAN+rVV10 relaxation of the starting surface in our DFT code, with other functionals' single points (48 atoms): 1,928 s on 16 vCPUs (AMD EPYC 9755).", "r²SCAN+rVV10 relaxations of a gas in our DFT code, with other functionals' single points, 5 runs (1 to 3 atoms): 191 to 1,272 s each on 8 vCPUs (AMD EPYC, AMD EPYC 9755).", "relaxations with the treatment undone, on the learned potential PET-MAD-S (1.6): 53 s on 16 vCPUs (AMD EPYC 9755).", "r²SCAN+rVV10 relaxations of the surfaces that products leave behind, in our DFT code, with other functionals' single points (47 atoms): 2,193 s on 16 vCPUs (AMD EPYC 9755).", "HSE06 single points in our DFT code, from r²SCAN+rVV10's states, 2 runs (47 to 48 atoms): 51 to 90 s each on one H100.", "basin hopping on the learned potential PET-MAD-S (1.6), 2 runs (48 atoms): 2,531 to 2,701 s each on 16 vCPUs (AMD EPYC 9755).", "r²SCAN+rVV10 relaxations of a coverage's candidates in our DFT code, with other functionals' single points (48 atoms): 2,485 s on 16 vCPUs (AMD EPYC 9755).", "relaxations with a learned potential, and not DFT (48 atoms): 1 s on one shared H100.", "a look for atoms to remove, on the learned potential PET-MAD-S (1.6): 1 s on 16 vCPUs (AMD EPYC 9755)."]}